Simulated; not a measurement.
{"formula": "Cs2AgScBr6", "space_group": "Fm-3m", "property": "orbital make-up of the electronic states", "method": {"name": "r²SCAN+rVV10, with Löwdin's projections of the states", "program": "our DFT code", "known_error": "In our tests on 61 crystals, our DFT code and VASP agreed within 0.05 eV on a centre and 1 point on a share nine times in ten, but another choice of orbitals often changes a share by 10 to 60% of itself, and typically moves a centre by 0.1 eV, or by 0.3 for an early metal's d and 0.7 for a metal's p."}, "notes": ["Our DFT code projects the states on free atoms' orbitals, made orthogonal by Löwdin's method, and our own script averages over energy, so counts and shares are approximate.", "A shell's centre is the mean energy of the middle 80% of its filled states, over all its element's atoms, and its marks are the means around their 10% and 90% points. Its count includes its share of the bonds, so a formally empty shell has one too.", "Energies are from the valence-band top, and states are counted down to −12 eV, or −17 for Cs 5p, Sc 3d and Br 4p. A shell may have gaps between its marks, so its centre is a mean and needn't be a level. Weight in a distant band can pull a mark far out, and the centre too.", "The shares of the highest filled and the lowest empty state are means over any states that are degenerate with them. Those within 0.3 eV can differ, since a flatter band nearby can outweigh that state.", "The rest of the states lies in shells that aren't named, such as most elements' outer s, or in no orbital, as between the atoms. Most metals' empty p shells aren't projected on, so their neighbours' counts and shares take in part of that weight.", "The empty d shell of Cs isn't projected on, so the other atoms' shares take in part of that weight.", "The d shell of Sc is wide enough to take in part of the neighbours' states, so its weight in the filled states can be too high.", "These states are calculated without spin–orbit coupling, which would split Br 4p and Cs 5p.", "The remaining notes are on the crystal's structure and ground state.", "r²SCAN+rVV10 puts Cu's and Ag's filled d levels too high, so such a compound's gap is typically 1 to 2 eV too narrow, and can close."], "values": {"filled_shells": {"Cs 5p": {"electrons_per_atom": 6.0, "centre_eV": -6.92, "lower_mark_eV": -7.0, "upper_mark_eV": -6.9}, "Ag 4d": {"electrons_per_atom": 9.9, "centre_eV": -1.98, "lower_mark_eV": -3.3, "upper_mark_eV": -0.4}, "Sc 3d": {"electrons_per_atom": 1.6, "centre_eV": null, "lower_mark_eV": null, "upper_mark_eV": -0.7}, "Br 4p": {"electrons_per_atom": 5.6, "centre_eV": -1.75, "lower_mark_eV": -3.3, "upper_mark_eV": -0.6}}, "shares_within_0.3_eV_of_the_valence_band_top_percent": {"Br 4p": 60, "Ag 4d": 35, "Sc 3d": 3, "the rest": 2}, "shares_within_0.3_eV_of_the_conduction_band_bottom_percent": {"Sc 3d": 86, "Br 4p": 9, "the rest": 5}, "shares_of_the_highest_filled_state_percent": {"Br 4p": 65, "Ag 4d": 33, "the rest": 2}, "shares_of_the_lowest_empty_state_percent": {"Sc 3d": 88, "Br 4p": 6, "the rest": 6}}, "structure": {"cell": {"a": 10.91}, "sites": [["Cs", "8c", 0.25, 0.25, 0.25], ["Ag", "4a", 0, 0, 0], ["Sc", "4b", 0.5, 0.5, 0.5], ["Br", "24e", 0.2578, 0, 0]], "relaxed_in": "r²SCAN+rVV10", "starting_structure": "a calculated one from the Materials Project"}, "ground_state": {"method": "r²SCAN+rVV10", "program": "our DFT code", "energy_above_hull_meV_per_atom": 0, "magnetic_order": "none"}, "notes_on_the_results": {"notes": ["Part of Sc 3d lies far down, among the s bands, which pull its lower mark down to −9.4 eV, and can pull its centre too, which comes out at −2.48 eV, so neither is given as a value.", "The highest energy at which Cs 5p holds most of the states is −6.83 eV, and the next band begins 2.45 eV above that."]}, "run_times": {"this_property": ["Our DFT code, r²SCAN+rVV10 single point with density of states (10 atoms, 4×4×4 k-mesh, 9×9×9 k-mesh for the density of states): 4 s on 16 vCPUs (AMD EPYC)."]}}